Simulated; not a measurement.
{"defect": "H in place of O", "place": "1.8 Å from the electrode's outer plane at interface 1", "stack": "monoclinic HfO₂(010) between Mo(110) electrodes with 5.6 more O per nm²", "series": ["H in place of O, in a stack of monoclinic HfO₂(010) between Mo(110) electrodes with 5.6 more O per nm², by its depth", "Impurities in place of O at interface 1, in a stack of monoclinic HfO₂(010) between Mo(110) electrodes with 5.6 more O per nm², by the element", "H in place of O at the interface, for monoclinic HfO₂ between electrodes, by the electrode"], "model": "The clean cell has 255 atoms and an area of 107 Å², with sides of 10.6 and 10.2 Å. It repeats the electrode and the oxide with no vacuum, so it's a shorted capacitor with two interfaces, whose outer planes of metal are 21.5 Å apart. The electrode is 5 atomic planes of bcc Mo(110). It's strained by +2.5% and −1.0% in the plane, to fit the oxide, which has r²SCAN's lattice. The oxide has 6 O atoms beyond its formula for each interface. From interface 1 to 2, its planes of 8 cations have 14, 16, 16, 16, 16, 16, 16 and 14 O atoms before, between and after them. The learned potential PET-MAD annealed its faces from 2200 K, with springs that kept the electrode whole and the layers from mixing. r²SCAN took the lowest of 3 such stacks, tried 14 local disturbances on it (none of the last round lowered it by over 0.06 eV), and relaxed its atoms and period. It is one model, and a real interface has many structures.", "method": "Plane-wave PAW DFT, with waves that fade out about a cutoff of 510 eV and end at 561, a shifted 2×2×1 k-mesh and 0.2 eV of Gaussian smearing, extrapolated to none. The meta-GGA r²SCAN relaxed all the atoms. The screened hybrid HSE06, the meta-GGA LAK and the GGA PBEsol are single points on its structures. Each functional's last run had a search for lower electronic states, and a free spin unless a note says otherwise. A hybrid gives the oxide the widest gap of these, and is the least suited to the metal. The learned potential PET-MAD relaxed 14 starts at this site. r²SCAN relaxed 3 of the resulting forms. Before r²SCAN's lowest form was chosen, another learned potential relaxed 64 distortions of the best so far, and r²SCAN relaxed 3 of the new forms that it gave. The lattice is the clean stack's. Every formation energy includes r²SCAN's step to a 4×4×1 mesh, which is −0.00 eV. The oxide's band edges are its bulk's in the same functional, lined up by the potential at its inner atoms. The cell is neutral, so any charge on the defect comes from the electrodes, whose Fermi level sets it. Every value is for this cell's 9.4 × 10¹³ defects per cm², with no correction to a lone defect. Inside the oxide that density favours smaller charges, lowers a positive defect's levels and raises a negative one's. No value has vibrations or temperature.", "known_errors": "Against 10 measured barriers for electrons, in stacks with stoichiometric interfaces, HSE06 was 1.34 eV off on average (42% of their size), mostly too low. That failed our check, as it did no better between like cases than predicting no change. Against 8 measured barriers for electrons, in stacks with oxidised interfaces, HSE06 was 0.80 eV off on average (25% of their size), mostly too low. That failed our check, as it did no better between like cases than predicting no change. A defect's shift of the barrier had the measured sign in 9 of 9 cases in HSE06, as a median over sites, though 7 of those medians were under 0.1 eV. No formation energy or size of a shift was checked. Where this model's barriers differ from a real gate's, a defect inside the oxide can take another charge there, and its energy differs by about its charge times that. In r²SCAN, doubling the cell's area (at one k-point) lowered the formation energies of charged defects inside the oxide by 0.07 to 0.21 eV in HfO₂ (four cases, averaging 3.5% of their mean size) and by 0.4 to 0.5 eV in SiO₂ (three, 23%). It moved two in amorphous Al₂O₃ by −0.1 and +0.7 eV, the second of which had rebuilt the small cell's glass, and two at an interface by up to 0.06 eV. A harder search, from other random starts, agreed within 0.02 eV in 22 of 23 sampled cases, and lowered one O vacancy in a glass by 1.4 eV (23%). Both used only PET-MAD. Further starts from another learned potential lowered 5 of 50 cases by over 0.1 eV, by a median of 0.4 eV (19%) and up to 4.8, and the method says whether this case had those. No search annealed, so a lower form can still be missed, above all in a glass.", "conventions": "A formation energy exchanges atoms with H₂ molecules and O₂ molecules. Edges and peaks count from the Fermi level, and the near atoms' places from the defect, with z rising through the oxide from interface 1 to 2. The barrier runs from the Fermi level to the oxide's conduction edge. The bands' shift fades towards a far electrode because the two are shorted. The barrier's shift follows that of the bands back to the nearer interface, and a positive one raises the electrode's effective work function. A peak is one in the density of Kohn–Sham states on the oxide's atoms near the defect, between −5 and +2.8 eV, and isn't a charge transition level. An orbital of both spins that lay wholly on those atoms would count as two states.", "the_site_in_the_clean_stack_in_r²SCAN": [{"atom": "O79", "bonds_angstrom": ["Mo 2.02", "Hf 2.04", "Hf 2.05"], "bader_charge": -1.29}], "formation_energy_eV": {"HSE06": 3.88, "LAK": 4.07, "r²SCAN": 4.18, "PBEsol": 4.0}, "electron_barrier_of_the_clean_interface_eV": {"HSE06": 1.72, "LAK": 1.47, "r²SCAN": 1.32, "PBEsol": 1.06}, "shift_of_that_barrier_eV": {"HSE06": -0.1, "LAK": -0.09, "r²SCAN": -0.09, "PBEsol": -0.08}, "agreement_of_the_functionals": {"formation_energy": "the same sign in all, with a spread of 0.30 eV, or 7% of its mean size", "shift_of_the_barrier": "the same sign in all, with a spread of 0.02 eV, or 22% of its mean size"}, "relaxed_structure": {"r²SCAN": {"bonds_angstrom": {"H256": {"Mo64": 1.85, "Hf84": 2.08, "Hf91": 2.15}}, "largest_move_of_a_host_atom_angstrom": {"within 5 Å": 0.2, "beyond": 0.07}, "near_atoms_angstrom": {"H256": [0.0, 0.0, 0.0], "Mo64": [-0.06, -0.22, -1.83], "Hf84": [-1.43, -1.24, 0.87], "Hf91": [1.29, 1.03, 1.38], "O97": [-0.17, -0.31, 2.35], "O78": [-2.6, 0.29, 0.01], "O247": [2.73, 0.33, 0.14], "O248": [1.95, -2.24, 0.39], "Mo65": [0.18, 2.45, -1.73], "O83": [1.43, 2.65, 0.04], "Mo61": [2.49, 0.33, -1.84], "O82": [-1.52, 2.84, -0.49], "Mo68": [-2.83, -0.9, -1.78], "Mo71": [-0.36, -2.9, -1.92], "O107": [0.24, 2.18, 2.77], "Mo69": [-2.62, 1.66, -1.74], "O101": [2.47, -0.33, 2.58]}}}, "other_minima_without_the_electronic_search": {"r²SCAN": [{"eV_higher": 0.2, "bonded_to": "two Mo and one Hf"}, {"eV_higher": 0.4, "bonded_to": "two Hf and one Mo"}, {"eV_higher": 0.57, "bonded_to": "one Hf and one Mo"}, {"eV_higher": 1.14, "bonded_to": "four Mo"}]}, "electrons": {"HSE06": {"oxide_edges_nearest_the_defect_in_the_clean_stack_eV": {"valence": -3.96, "conduction": 1.72}, "those_edges_as_the_layer_of_defects_shifts_them_eV": {"valence": -4.02, "conduction": 1.66}, "peaks_that_it_adds_in_that_gap": "none found", "bader_electrons_gained_by_the_electrode": 0.48, "bader_charges": {"H256": -0.6, "Mo64": 0.07, "Hf84": 2.51, "Hf91": 2.7}, "their_changes_from_the_clean_stack": {"Mo64": -0.24, "Hf84": -0.12, "Hf91": -0.06}, "spin_on_the_near_atoms_muB": 0.0, "shift_of_the_oxide's_bands_eV_by_distance_from_that_interface": {"5 Å": -0.06, "8 Å": -0.07, "11 Å": -0.05, "14 Å": -0.03, "17 Å": -0.02}}, "LAK": {"oxide_edges_nearest_the_defect_in_the_clean_stack_eV": {"valence": -3.34, "conduction": 1.47}, "those_edges_as_the_layer_of_defects_shifts_them_eV": {"valence": -3.39, "conduction": 1.41}, "peaks_that_it_adds_in_that_gap": "none found", "bader_electrons_gained_by_the_electrode": 0.45, "bader_charges": {"H256": -0.65, "Mo64": 0.1, "Hf84": 2.51, "Hf91": 2.71}, "their_changes_from_the_clean_stack": {"Mo64": -0.2, "Hf84": -0.12, "Hf91": -0.05}, "spin_on_the_near_atoms_muB": 0.0, "shift_of_the_oxide's_bands_eV_by_distance_from_that_interface": {"5 Å": -0.05, "8 Å": -0.06, "11 Å": -0.04, "14 Å": -0.03, "17 Å": -0.01}}, "r²SCAN": {"oxide_edges_nearest_the_defect_in_the_clean_stack_eV": {"valence": -3.26, "conduction": 1.32}, "those_edges_as_the_layer_of_defects_shifts_them_eV": {"valence": -3.31, "conduction": 1.27}, "peaks_that_it_adds_in_that_gap": "none found", "bader_electrons_gained_by_the_electrode": 0.45, "bader_charges": {"H256": -0.61, "Mo64": 0.1, "Hf84": 2.45, "Hf91": 2.66}, "their_changes_from_the_clean_stack": {"Mo64": -0.21, "Hf84": -0.12, "Hf91": -0.06}, "spin_on_the_near_atoms_muB": 0.0, "shift_of_the_oxide's_bands_eV_by_distance_from_that_interface": {"5 Å": -0.05, "8 Å": -0.06, "11 Å": -0.04, "14 Å": -0.03, "17 Å": -0.01}}, "PBEsol": {"oxide_edges_nearest_the_defect_in_the_clean_stack_eV": {"valence": -2.92, "conduction": 1.06}, "those_edges_as_the_layer_of_defects_shifts_them_eV": {"valence": -2.96, "conduction": 1.02}, "peaks_that_it_adds_in_that_gap": "none found", "bader_electrons_gained_by_the_electrode": 0.44, "bader_charges": {"H256": -0.55, "Mo64": 0.08, "Hf84": 2.33, "Hf91": 2.54}, "their_changes_from_the_clean_stack": {"Mo64": -0.22, "Hf84": -0.12, "Hf91": -0.06}, "spin_on_the_near_atoms_muB": 0.0, "shift_of_the_oxide's_bands_eV_by_distance_from_that_interface": {"5 Å": -0.04, "8 Å": -0.05, "11 Å": -0.04, "14 Å": -0.02, "17 Å": -0.01}}}, "run_times": ["search of the defect's forms with the learned potential PET-MAD (255 atoms): 137 s on 16 vCPUs (Intel Xeon).", "relaxation with r²SCAN, 7 runs (255 atoms): 154 to 665 s each on 16 vCPUs (AMD EPYC, Intel Xeon).", "single point with r²SCAN, 4 runs (255 atoms): 282 to 1,769 s each on 32 vCPUs (AMD EPYC, Intel Xeon).", "relaxations with a learned potential, and not DFT (255 atoms): 12 s on one shared H100.", "single point with HSE06 (255 atoms): 253 s on one H100.", "single point with HSE06 (255 atoms): 305 s on one H200.", "single point with LAK, 2 runs (255 atoms): 1,455 to 2,520 s each on 32 vCPUs (AMD EPYC).", "single point with PBEsol, 2 runs (255 atoms): 464 to 788 s each on 32 vCPUs (AMD EPYC)."]}